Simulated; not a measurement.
{"pair": "Cr–Ni", "atomic_numbers": [24, 28], "series": ["Short-range repulsion between Cr and another atom", "Short-range repulsion between Ni and another atom"], "about": "The energy of two neutral atoms as they're pushed together, over that of the separate atoms in the same method. It sets how an ion scatters and slows in plasma etching, sputtering and implantation. Each value is that of the lowest electronic state found with the nuclei at rest. A real collision can be too fast to stay in that state, and can eject electrons, and in a solid the neighbours change the last few eV.", "method": "All-electron calculations in PySCF, spin-unrestricted, with scalar relativity (spin-free X2C), Gaussian nuclei, density fitting and no spin–orbit coupling. The basis is Dyall's uncontracted all-electron triple-zeta one, to which we added even-tempered diffuse functions, and d and f functions in its gaps. It has no counterpoise correction. Of the functionals, r²SCAN is the main one, and only ωB97M-V has a term for dispersion.", "search": "At each distance r²SCAN searched the spins and the numbers of filled σ, π, δ and φ orbitals, in the like double-zeta basis, with real orbitals and the symmetry C2v. It moved one electron at a time, tried the neighbouring distances' configurations and orbitals, and tried opposite spins on the two atoms. The other methods ranked up to twelve of its configurations within 2 eV of its lowest, in that basis. Its own lowest few and each of theirs were then run in the triple-zeta basis, where each method gives its lowest. They all start from r²SCAN's orbitals, so they can miss a state that it puts higher or lacks, as where Hartree–Fock would part the two spins further, or slide into another of the same symmetry. No solution's stability was tested, so one may be a saddle point, and too high. For each free atom, up to eight within 2 eV were run in every method. A d-block atom was also run from every high-spin filling of its s and d orbitals, and of their hybrids. Under about 100 eV, Hartree–Fock then made a like search of its own for the pair, and gives the lower of its two results. MP2 and CCSD(T) weren't run on that search's states.", "correlated_methods": "CCSD(T) is unrestricted MP2 in the triple-zeta basis, plus the difference between CCSD(T) and MP2 in the double-zeta one, without its highest empty orbitals. For the pair it's the lowest over the configurations that are lowest in r²SCAN, ωB97M-V or MP2. A run with an amplitude over 0.6 has broken down, and isn't counted, for the pair or for an atom. CCSD(T) also needs the same Hartree–Fock determinant in both bases. So under 100 eV it isn't given where a jump in the difference between their MP2 correlation energies suggests otherwise, as at about 0.2% of points. MP2 and CCSD(T) correlate the outer 32 of the 52 electrons, and are given only at distances where a gap still lies between those and the rest. In MP2 tests of four heavy pairs that freeze shallow shells, that raised the repulsion by up to 4% at 20 to 110 eV, and by up to 16% at a few eV.", "formulas": "ZBL, Kr–C and Molière aren't calculations of this pair. They're the general screened Coulomb formulas that simulators of sputtering and implantation use, with the last two on Firsov's screening length, as in SDTrimSP's manual (Mutzke et al., report IPP 2019-02).", "numerical_checks": "A sample of 89 pairs was searched again, about twice as widely. Atoms with open d shells are the hardest to search, and there is one such atom in 39 of those pairs, and two in 14. Of the sample's 1845 distances, the second search was over 0.05 eV lower at 5 (at worst by 0.08 eV, for Mg–La at 2.2 Å, or 4% of its energy of 2.11 eV), and the first at 4 (at worst by 0.12 eV, for Br–Zr at 2 Å, or 7.1% of its energy of -1.67 eV). At 24 test geometries of 12 pairs, a much finer grid, exact integrals on the same density, and dropping fewer nearly dependent functions each moved r²SCAN's repulsion by at most 0.004 eV, and at most 0.7%.", "lab_check": "This sort of pair hasn't been checked against measurements, which we have only for pairs of noble gases. Pairs of noble gases missed our check against 26 curves of 14 pairs, which were fitted to the scattering of fast beams between 1954 and 1974, and mostly come from one review (Leonas, Sov. Phys. Usp. 15, 266 (1973)). At the middles of those curves, from 0.4 to 78 eV, r²SCAN's closest approach is off by a mean 5.4% (the mark was 5%, the signed mean is +3.7% and the worst 13%), CCSD(T)'s by 5.4% and the ZBL formula's by 9.7%. In its changes between pairs, of a mean 0.61 Å, r²SCAN is off by 21% (the mark was a third), with the right sign in 219 of the 222 over 0.1 Å.", "doubts": ["Some of these results are doubtful; see the notes after them."], "free_atoms_in_r²SCAN": {"Cr": {"spin": 6, "highest_filled_level_eV": -3.82}, "Ni": {"spin": 2, "highest_filled_level_eV": -5.01}}, "energies_eV": [{"distance_Å": 0.25, "r²SCAN": 7345.8, "LDA": 7329.0, "PBE0": 7341.5, "ωB97M-V": 7345.6, "Hartree–Fock": 7348.2, "MP2": 7348.9, "CCSD(T)": 7347.6, "ZBL": 7419.7, "Kr–C": 7499.2, "Molière": 7433.1}, {"distance_Å": 0.3, "r²SCAN": 4725.6, "LDA": 4711.5, "PBE0": 4722.4, "ωB97M-V": 4725.6, "Hartree–Fock": 4728.3, "MP2": 4728.1, "CCSD(T)": 4726.6, "ZBL": 4844.9, "Kr–C": 4949.5, "Molière": 5055.5}, {"distance_Å": 0.35, "r²SCAN": 3210.7, "LDA": 3198.7, "PBE0": 3208.4, "ωB97M-V": 3211.1, "Hartree–Fock": 3215.0, "MP2": 3213.4, "CCSD(T)": 3212.3, "ZBL": 3299.6, "Kr–C": 3400.0, "Molière": 3599.5}, {"distance_Å": 0.4, "r²SCAN": 2280.8, "LDA": 2271.1, "PBE0": 2279.1, "ωB97M-V": 2281.4, "Hartree–Fock": 2284.8, "MP2": 2283.5, "CCSD(T)": 2282.5, "ZBL": 2322.4, "Kr–C": 2407.5, "Molière": 2648.0}, {"distance_Å": 0.45, "r²SCAN": 1605.3, "LDA": 1597.0, "PBE0": 1603.3, "ωB97M-V": 1605.1, "Hartree–Fock": 1607.9, "MP2": 1606.0, "CCSD(T)": 1605.2, "ZBL": 1678.5, "Kr–C": 1746.5, "Molière": 1995.0}, {"distance_Å": 0.5, "r²SCAN": 1118.7, "LDA": 1112.3, "PBE0": 1117.2, "ωB97M-V": 1118.7, "Hartree–Fock": 1120.3, "MP2": 1118.8, "CCSD(T)": 1118.1, "ZBL": 1239.8, "Kr–C": 1292.6, "Molière": 1529.9}, {"distance_Å": 0.6, "r²SCAN": 571.1, "LDA": 566.7, "PBE0": 570.5, "ωB97M-V": 571.7, "Hartree–Fock": 573.3, "MP2": 571.4, "CCSD(T)": 571.2, "ZBL": 712.2, "Kr–C": 743.1, "Molière": 934.0}, {"distance_Å": 0.7, "r²SCAN": 312.5, "LDA": 309.2, "PBE0": 312.3, "ωB97M-V": 313.2, "Hartree–Fock": 315.6, "MP2": 312.4, "CCSD(T)": 312.6, "ZBL": 430.9, "Kr–C": 449.5, "Molière": 590.1}, {"distance_Å": 0.8, "r²SCAN": 181.0, "LDA": 178.1, "PBE0": 181.1, "ωB97M-V": 181.8, "Hartree–Fock": 185.7, "MP2": 180.5, "CCSD(T)": 181.3, "ZBL": 271.0, "Kr–C": 282.6, "Molière": 381.5}, {"distance_Å": 0.9, "r²SCAN": 107.7, "LDA": 104.7, "PBE0": 108.0, "ωB97M-V": 108.4, "Hartree–Fock": 114.0, "MP2": 106.5, "CCSD(T)": 108.2, "ZBL": 175.6, "Kr–C": 183.1, "Molière": 250.8}, {"distance_Å": 1.0, "r²SCAN": 63.71, "LDA": 60.75, "PBE0": 64.19, "ωB97M-V": 64.45, "Hartree–Fock": 71.68, "MP2": 61.7, "CCSD(T)": 64.21, "ZBL": 116.6, "Kr–C": 121.3, "Molière": 167.0}, {"distance_Å": 1.1, "r²SCAN": 37.54, "LDA": 34.6, "PBE0": 38.21, "ωB97M-V": 38.35, "Hartree–Fock": 46.37, "MP2": 34.63, "CCSD(T)": 37.81, "ZBL": 78.98, "Kr–C": 81.84, "Molière": 112.3}, {"distance_Å": 1.2, "r²SCAN": 22.09, "LDA": 19.27, "PBE0": 23.06, "ωB97M-V": 23.12, "Hartree–Fock": 31.51, "MP2": 18.75, "CCSD(T)": 22.36, "ZBL": 54.48, "Kr–C": 55.99, "Molière": 76.22}, {"distance_Å": 1.3, "r²SCAN": 12.69, "LDA": 9.915, "PBE0": 13.76, "ωB97M-V": 13.87, "Hartree–Fock": 22.1, "MP2": 9.904, "CCSD(T)": 13.36, "ZBL": 38.19, "Kr–C": 38.73, "Molière": 52.07}, {"distance_Å": 1.4, "r²SCAN": 7.069, "LDA": 4.404, "PBE0": 8.076, "ωB97M-V": 8.219, "Hartree–Fock": 15.85, "MP2": 7.187, "CCSD(T)": 7.701, "ZBL": 27.16, "Kr–C": 27.02, "Molière": 35.78}, {"distance_Å": 1.5, "r²SCAN": 3.691, "LDA": 1.175, "PBE0": 4.66, "ωB97M-V": 4.807, "Hartree–Fock": 11.52, "MP2": 2.886, "CCSD(T)": 4.198, "ZBL": 19.59, "Kr–C": 18.99, "Molière": 24.72}, {"distance_Å": 1.6, "r²SCAN": 1.669, "LDA": -0.702, "PBE0": 2.596, "ωB97M-V": 2.731, "Hartree–Fock": 8.53, "MP2": 2.279, "CCSD(T)": 2.04, "ZBL": 14.3, "Kr–C": 13.43, "Molière": 17.15}, {"distance_Å": 1.8, "r²SCAN": -0.249, "LDA": -2.332, "PBE0": 0.473, "ωB97M-V": 0.579, "Hartree–Fock": 4.647, "CCSD(T)": -0.02, "ZBL": 7.884, "Kr–C": 6.805, "Molière": 8.349}, {"distance_Å": 2.0, "r²SCAN": -0.966, "LDA": -2.662, "PBE0": -0.577, "ωB97M-V": -0.576, "Hartree–Fock": 2.511, "CCSD(T)": -0.812, "ZBL": 4.518, "Kr–C": 3.499, "Molière": 4.116}], "closest_approach": {"about": "The turning point of a head-on collision with that energy in the centre-of-mass frame, by interpolating each method's energies.", "values": [{"energy_eV": 1, "distance_Å": {"r²SCAN": 1.65, "LDA": 1.507, "PBE0": 1.735, "ωB97M-V": 1.75, "MP2": 1.808, "CCSD(T)": 1.677, "ZBL": 2.602, "Kr–C": 2.385, "Molière": 2.408}, "formulas'_errors_in_%_of_r²SCAN's_distance": {"ZBL": 57.7, "Kr–C": 44.6, "Molière": 46.0}, "of_the_methods_but_Hartree–Fock": {"spread_in_%_of_r²SCAN's_distance": 18.3, "against_ZBL": "all stop the atoms closer together"}}, {"energy_eV": 3, "distance_Å": {"r²SCAN": 1.529, "LDA": 1.437, "PBE0": 1.576, "ωB97M-V": 1.584, "Hartree–Fock": 1.942, "MP2": 1.492, "CCSD(T)": 1.549, "ZBL": 2.155, "Kr–C": 2.047, "Molière": 2.09}, "formulas'_errors_in_%_of_r²SCAN's_distance": {"ZBL": 41.0, "Kr–C": 33.9, "Molière": 36.7}, "of_the_methods_but_Hartree–Fock": {"spread_in_%_of_r²SCAN's_distance": 9.6, "against_ZBL": "all stop the atoms closer together"}}, {"energy_eV": 10, "distance_Å": {"r²SCAN": 1.342, "LDA": 1.299, "PBE0": 1.36, "ωB97M-V": 1.363, "Hartree–Fock": 1.547, "MP2": 1.298, "CCSD(T)": 1.354, "ZBL": 1.718, "Kr–C": 1.686, "Molière": 1.75}, "formulas'_errors_in_%_of_r²SCAN's_distance": {"ZBL": 28.1, "Kr–C": 25.7, "Molière": 30.4}, "of_the_methods_but_Hartree–Fock": {"spread_in_%_of_r²SCAN's_distance": 4.8, "against_ZBL": "all stop the atoms closer together"}}, {"energy_eV": 30, "distance_Å": {"r²SCAN": 1.143, "LDA": 1.125, "PBE0": 1.148, "ωB97M-V": 1.148, "Hartree–Fock": 1.213, "MP2": 1.124, "CCSD(T)": 1.144, "ZBL": 1.37, "Kr–C": 1.371, "Molière": 1.447}, "formulas'_errors_in_%_of_r²SCAN's_distance": {"ZBL": 19.9, "Kr–C": 20.0, "Molière": 26.7}, "of_the_methods_but_Hartree–Fock": {"spread_in_%_of_r²SCAN's_distance": 2.1, "against_ZBL": "all stop the atoms closer together"}}, {"energy_eV": 100, "distance_Å": {"r²SCAN": 0.914, "LDA": 0.909, "PBE0": 0.915, "ωB97M-V": 0.916, "Hartree–Fock": 0.928, "MP2": 0.912, "CCSD(T)": 0.915, "ZBL": 1.039, "Kr–C": 1.049, "Molière": 1.13}, "formulas'_errors_in_%_of_r²SCAN's_distance": {"ZBL": 13.6, "Kr–C": 14.7, "Molière": 23.6}, "of_the_methods_but_Hartree–Fock": {"spread_in_%_of_r²SCAN's_distance": 0.8, "against_ZBL": "all stop the atoms closer together"}}, {"energy_eV": 300, "distance_Å": {"r²SCAN": 0.707, "LDA": 0.705, "PBE0": 0.707, "ωB97M-V": 0.708, "Hartree–Fock": 0.709, "MP2": 0.707, "CCSD(T)": 0.707, "ZBL": 0.777, "Kr–C": 0.787, "Molière": 0.857}, "formulas'_errors_in_%_of_r²SCAN's_distance": {"ZBL": 9.9, "Kr–C": 11.2, "Molière": 21.2}, "of_the_methods_but_Hartree–Fock": {"spread_in_%_of_r²SCAN's_distance": 0.3, "against_ZBL": "all stop the atoms closer together"}}, {"energy_eV": 1000, "distance_Å": {"r²SCAN": 0.516, "LDA": 0.515, "PBE0": 0.516, "ωB97M-V": 0.516, "Hartree–Fock": 0.516, "MP2": 0.516, "CCSD(T)": 0.516, "ZBL": 0.537, "Kr–C": 0.545, "Molière": 0.586}, "formulas'_errors_in_%_of_r²SCAN's_distance": {"ZBL": 4.2, "Kr–C": 5.6, "Molière": 13.5}, "of_the_methods_but_Hartree–Fock": {"spread_in_%_of_r²SCAN's_distance": 0.2, "against_ZBL": "all stop the atoms closer together"}}, {"energy_eV": 3000, "distance_Å": {"r²SCAN": 0.3596, "LDA": 0.359, "PBE0": 0.3595, "ωB97M-V": 0.3596, "Hartree–Fock": 0.3598, "MP2": 0.3597, "CCSD(T)": 0.3597, "ZBL": 0.3631, "Kr–C": 0.3677, "Molière": 0.3791}, "formulas'_errors_in_%_of_r²SCAN's_distance": {"ZBL": 1.0, "Kr–C": 2.3, "Molière": 5.4}, "of_the_methods_but_Hartree–Fock": {"spread_in_%_of_r²SCAN's_distance": 0.2, "against_ZBL": "all stop the atoms closer together"}}]}, "momentum_transfer_cross_section": {"about": "The classical scattering integral of 1 − cos θ over the impact area, at that energy in the centre-of-mass frame, by our own quadrature. A calculated curve counts only where it's positive, so the pair's attraction is left out. The nuclear stopping is the energy that the moving atom loses to one at rest, integrated over the impact area, and so is that area times half its loss in a head-on collision. It's for the elements' mean masses, and leaves out electronic stopping.", "values": [{"energy_eV": 100, "area_Å²": {"r²SCAN": 3.03, "LDA": 3.0, "PBE0": 3.04, "ωB97M-V": 3.04, "MP2": 2.98, "CCSD(T)": 3.04, "ZBL": 4.02, "Kr–C": 4.09, "Molière": 4.69}, "formulas'_errors_in_%_of_r²SCAN's_area": {"ZBL": 32.5, "Kr–C": 34.8, "Molière": 54.4}, "nuclear_stopping": {"Cr on Ni": {"energy_in_the_laboratory_eV": 189, "eV_Å²": {"r²SCAN": 285.0, "ZBL": 378.0}}, "Ni on Cr": {"energy_in_the_laboratory_eV": 213, "eV_Å²": {"r²SCAN": 322.0, "ZBL": 427.0}}}}, {"energy_eV": 300, "area_Å²": {"r²SCAN": 1.89, "LDA": 1.88, "PBE0": 1.88, "ωB97M-V": 1.89, "MP2": 1.88, "CCSD(T)": 1.89, "ZBL": 2.33, "Kr–C": 2.38, "Molière": 2.81}, "formulas'_errors_in_%_of_r²SCAN's_area": {"ZBL": 23.3, "Kr–C": 26.3, "Molière": 49.1}, "nuclear_stopping": {"Cr on Ni": {"energy_in_the_laboratory_eV": 566, "eV_Å²": {"r²SCAN": 532.0, "ZBL": 656.0}}, "Ni on Cr": {"energy_in_the_laboratory_eV": 639, "eV_Å²": {"r²SCAN": 600.0, "ZBL": 740.0}}}}, {"energy_eV": 1000, "area_Å²": {"r²SCAN": 1.02, "LDA": 1.02, "PBE0": 1.02, "ωB97M-V": 1.02, "MP2": 1.03, "CCSD(T)": 1.02, "ZBL": 1.16, "Kr–C": 1.19, "Molière": 1.41}, "formulas'_errors_in_%_of_r²SCAN's_area": {"ZBL": 13.5, "Kr–C": 16.6, "Molière": 37.3}, "nuclear_stopping": {"Cr on Ni": {"energy_in_the_laboratory_eV": 1886, "eV_Å²": {"r²SCAN": 963.0, "ZBL": 1090.0}}, "Ni on Cr": {"energy_in_the_laboratory_eV": 2129, "eV_Å²": {"r²SCAN": 1090.0, "ZBL": 1230.0}}}}, {"energy_eV": 3000, "area_Å²": {"r²SCAN": 0.541, "LDA": 0.54, "PBE0": 0.541, "ωB97M-V": 0.541, "MP2": 0.542, "CCSD(T)": 0.541, "ZBL": 0.558, "Kr–C": 0.574, "Molière": 0.639}, "formulas'_errors_in_%_of_r²SCAN's_area": {"ZBL": 3.1, "Kr–C": 6.1, "Molière": 18.1}, "nuclear_stopping": {"Cr on Ni": {"energy_in_the_laboratory_eV": 5658, "eV_Å²": {"r²SCAN": 1530.0, "ZBL": 1570.0}}, "Ni on Cr": {"energy_in_the_laboratory_eV": 6386, "eV_Å²": {"r²SCAN": 1720.0, "ZBL": 1780.0}}}}]}, "electronic_states": {"about": "In r²SCAN. The screening is the energy as a share of the bare nuclei's repulsion. The spin is the excess of electrons with one spin over those with the other, or 2S. Where S² is well over S(S + 1), the determinant mixes several spin states, and its spin needn't be the true ground state's. Other methods' spins are given where their lowest configuration's differs. A dipole is positive if the second atom's end is. The next configuration's energy is over the lowest's, and is given only where one that was run lies within 1 eV. It has to differ in its numbers of σ, π, δ or φ electrons, or of doubly filled orbitals.", "values": [{"distance_Å": 0.25, "screening": 0.19, "electrons": "22 σ, 24 π, 6 δ", "spin": 4, "S²": 6.01, "highest_filled_level_eV": -5.23, "dipole_D": -0.55, "next_configuration_eV": 0.64, "starts_tried": 20}, {"distance_Å": 0.3, "screening": 0.147, "electrons": "23 σ, 24 π, 5 δ", "spin": 2, "S²": 2.01, "highest_filled_level_eV": -5.59, "dipole_D": 0.41, "next_configuration_eV": 0.29, "starts_tried": 18}, {"distance_Å": 0.35, "screening": 0.116, "electrons": "23 σ, 24 π, 5 δ", "spin": 2, "S²": 2.01, "highest_filled_level_eV": -4.64, "dipole_D": -1.77, "starts_tried": 16}, {"distance_Å": 0.4, "screening": 0.0943, "electrons": "23 σ, 24 π, 5 δ", "spin": 2, "S²": 2.01, "highest_filled_level_eV": -5.58, "dipole_D": -2.87, "starts_tried": 23}, {"distance_Å": 0.45, "screening": 0.0747, "electrons": "24 σ, 24 π, 4 δ", "spin": 0, "S²": 0.0, "highest_filled_level_eV": -5.46, "dipole_D": -2.4, "starts_tried": 14}, {"distance_Å": 0.5, "screening": 0.0578, "electrons": "24 σ, 24 π, 4 δ", "spin": 0, "S²": 0.0, "highest_filled_level_eV": -5.1, "dipole_D": -2.58, "next_configuration_eV": 0.05, "starts_tried": 20}, {"distance_Å": 0.6, "screening": 0.0354, "electrons": "24 σ, 22 π, 6 δ", "spin": 4, "S²": 6.03, "highest_filled_level_eV": -2.61, "dipole_D": -2.03, "next_configuration_eV": 0.41, "starts_tried": 25}, {"distance_Å": 0.7, "screening": 0.0226, "electrons": "24 σ, 22 π, 6 δ", "spin": 4, "S²": 6.03, "highest_filled_level_eV": -4.25, "dipole_D": -2.72, "next_configuration_eV": 0.92, "starts_tried": 27}, {"distance_Å": 0.8, "screening": 0.015, "electrons": "24 σ, 22 π, 6 δ", "spin": 4, "S²": 6.04, "highest_filled_level_eV": -4.33, "dipole_D": -3.05, "next_configuration_eV": 0.67, "starts_tried": 25}, {"distance_Å": 0.9, "screening": 0.01, "electrons": "24 σ, 22 π, 6 δ", "spin": 4, "S²": 6.03, "highest_filled_level_eV": -4.35, "dipole_D": -3.19, "spin_in_other_methods": {"LDA": 2, "PBE0": 2, "ωB97M-V": 2}, "next_configuration_eV": 0.03, "starts_tried": 22}, {"distance_Å": 1.0, "screening": 0.00658, "electrons": "24 σ, 21 π, 7 δ", "spin": 2, "S²": 2.14, "highest_filled_level_eV": -3.52, "dipole_D": -2.72, "spin_in_other_methods": {"MP2": 4}, "next_configuration_eV": 0.21, "starts_tried": 23}, {"distance_Å": 1.1, "screening": 0.00427, "electrons": "24 σ, 21 π, 7 δ", "spin": 2, "S²": 2.07, "highest_filled_level_eV": -3.37, "dipole_D": -2.9, "next_configuration_eV": 0.02, "starts_tried": 26}, {"distance_Å": 1.2, "screening": 0.00274, "electrons": "24 σ, 22 π, 6 δ", "spin": 4, "S²": 6.12, "highest_filled_level_eV": -3.69, "dipole_D": -2.74, "spin_in_other_methods": {"PBE0": 2, "ωB97M-V": 2, "MP2": 2, "CCSD(T)": 2}, "next_configuration_eV": 0.15, "starts_tried": 44}, {"distance_Å": 1.3, "screening": 0.0017, "electrons": "24 σ, 22 π, 6 δ", "spin": 4, "S²": 6.05, "highest_filled_level_eV": -3.36, "dipole_D": -2.65, "spin_in_other_methods": {"MP2": 2}, "next_configuration_eV": 0.23, "starts_tried": 32}, {"distance_Å": 1.4, "screening": 0.00102, "electrons": "24 σ, 22 π, 6 δ", "spin": 4, "S²": 6.03, "highest_filled_level_eV": -3.14, "dipole_D": -2.38, "spin_in_other_methods": {"MP2": 2}, "next_configuration_eV": 0.27, "starts_tried": 33}, {"distance_Å": 1.5, "screening": 0.000572, "electrons": "24 σ, 22 π, 6 δ", "spin": 4, "S²": 6.08, "highest_filled_level_eV": -3.2, "dipole_D": -1.88, "next_configuration_eV": 0.26, "starts_tried": 32}, {"distance_Å": 1.6, "screening": 0.000276, "electrons": "24 σ, 22 π, 6 δ", "spin": 4, "S²": 6.13, "highest_filled_level_eV": -3.36, "dipole_D": -1.57, "spin_in_other_methods": {"MP2": 2}, "next_configuration_eV": 0.2, "starts_tried": 31}, {"distance_Å": 1.8, "screening": -4.63e-05, "electrons": "24 σ, 22 π, 6 δ", "spin": 4, "S²": 6.31, "highest_filled_level_eV": -3.61, "dipole_D": -1.31, "next_configuration_eV": 0.07, "starts_tried": 36}, {"distance_Å": 2.0, "screening": -0.0002, "electrons": "25 σ, 21 π, 6 δ", "spin": 4, "S²": 6.72, "highest_filled_level_eV": -3.55, "dipole_D": -1.63, "spin_in_other_methods": {"ωB97M-V": 6, "MP2": 6}, "next_configuration_eV": 0.01, "starts_tried": 36}]}, "convergence_with_the_basis": [{"distance_Å": 0.35, "r²SCAN_eV": {"double_zeta": 3271.2, "triple_zeta": 3210.7, "quadruple_zeta": 3208.3}, "triple_over_quadruple_in_%": 0.1}, {"distance_Å": 0.7, "r²SCAN_eV": {"double_zeta": 320.5, "triple_zeta": 312.5, "quadruple_zeta": 311.9}, "triple_over_quadruple_in_%": 0.2}, {"distance_Å": 1.1, "r²SCAN_eV": {"double_zeta": 38.31, "triple_zeta": 37.54, "quadruple_zeta": 37.47}, "triple_over_quadruple_in_%": 0.2}, {"distance_Å": 1.5, "r²SCAN_eV": {"double_zeta": 3.68, "triple_zeta": 3.691, "quadruple_zeta": 3.697}, "triple_over_quadruple_in_%": -0.2}], "against_VASP": {"about": "How close VASP's PAW files can come. These are other runs than those above: r²SCAN without spin and with Fermi smearing of 0.3 eV, for the pair and its atoms, so that both codes treat spin and occupations alike. The values are free energies. VASP had its PBE-made files, a cubic box of 11 Å and the stated cutoff. Its error is against PySCF with all electrons, and includes those of its frozen cores, its overlapping spheres, its cutoff and its box, and that of PySCF's basis. The box's reached 3.5% in tests with Cs, at 3 eV. VASP's error is given as a percentage only where the all-electron repulsion is over 3 eV. A null is a run that didn't converge or finish, as VASP's may not where its spheres overlap far.", "values": [{"distance_Å": 0.9, "all_electrons_eV": 102.5, "VASP_eV": {"Cr and Ni at 400 eV": 32.33, "Cr_pv and Ni_pv at 400 eV": 114.3, "Cr_sv_GW and Ni_sv_GW at 900 eV": 154.6}, "error_in_%": {"Cr and Ni at 400 eV": -68.5, "Cr_pv and Ni_pv at 400 eV": 11.5, "Cr_sv_GW and Ni_sv_GW at 900 eV": 50.8}}, {"distance_Å": 1.0, "all_electrons_eV": 58.58, "VASP_eV": {"Cr and Ni at 400 eV": 16.55, "Cr_pv and Ni_pv at 400 eV": 59.03, "Cr_sv_GW and Ni_sv_GW at 900 eV": 78.8}, "error_in_%": {"Cr and Ni at 400 eV": -71.8, "Cr_pv and Ni_pv at 400 eV": 0.8, "Cr_sv_GW and Ni_sv_GW at 900 eV": 34.5}}, {"distance_Å": 1.1, "all_electrons_eV": 32.37, "VASP_eV": {"Cr and Ni at 400 eV": 8.571, "Cr_pv and Ni_pv at 400 eV": 32.18, "Cr_sv_GW and Ni_sv_GW at 900 eV": 39.88}, "error_in_%": {"Cr and Ni at 400 eV": -73.5, "Cr_pv and Ni_pv at 400 eV": -0.6, "Cr_sv_GW and Ni_sv_GW at 900 eV": 23.2}}, {"distance_Å": 1.2, "all_electrons_eV": 17.09, "VASP_eV": {"Cr and Ni at 400 eV": 4.457, "Cr_pv and Ni_pv at 400 eV": 18.38, "Cr_sv_GW and Ni_sv_GW at 900 eV": 19.82}, "error_in_%": {"Cr and Ni at 400 eV": -73.9, "Cr_pv and Ni_pv at 400 eV": 7.6, "Cr_sv_GW and Ni_sv_GW at 900 eV": 16.0}}, {"distance_Å": 1.3, "all_electrons_eV": 8.249, "VASP_eV": {"Cr and Ni at 400 eV": 2.184, "Cr_pv and Ni_pv at 400 eV": 10.27, "Cr_sv_GW and Ni_sv_GW at 900 eV": 9.234}, "error_in_%": {"Cr and Ni at 400 eV": -73.5, "Cr_pv and Ni_pv at 400 eV": 24.5, "Cr_sv_GW and Ni_sv_GW at 900 eV": 11.9}}, {"distance_Å": 1.4, "all_electrons_eV": 3.097, "VASP_eV": {"Cr and Ni at 400 eV": 0.595, "Cr_pv and Ni_pv at 400 eV": 5.04, "Cr_sv_GW and Ni_sv_GW at 900 eV": 3.495}, "error_in_%": {"Cr and Ni at 400 eV": -80.8, "Cr_pv and Ni_pv at 400 eV": 62.7, "Cr_sv_GW and Ni_sv_GW at 900 eV": 12.8}}, {"distance_Å": 1.5, "all_electrons_eV": 0.067, "VASP_eV": {"Cr and Ni at 400 eV": -0.788, "Cr_pv and Ni_pv at 400 eV": 1.483, "Cr_sv_GW and Ni_sv_GW at 900 eV": 0.27}}, {"distance_Å": 1.6, "all_electrons_eV": -1.715, "VASP_eV": {"Cr and Ni at 400 eV": -1.942, "Cr_pv and Ni_pv at 400 eV": -0.88, "Cr_sv_GW and Ni_sv_GW at 900 eV": -1.585}}, {"distance_Å": 1.8, "all_electrons_eV": null, "VASP_eV": {"Cr and Ni at 400 eV": -3.261, "Cr_pv and Ni_pv at 400 eV": -3.05, "Cr_sv_GW and Ni_sv_GW at 900 eV": -3.192}}, {"distance_Å": 2.0, "all_electrons_eV": -3.507, "VASP_eV": {"Cr and Ni at 400 eV": -3.494, "Cr_pv and Ni_pv at 400 eV": -3.415, "Cr_sv_GW and Ni_sv_GW at 900 eV": -3.451}}, {"distance_Å": 2.2, "all_electrons_eV": null, "VASP_eV": {"Cr and Ni at 400 eV": -3.205, "Cr_pv and Ni_pv at 400 eV": -3.158, "Cr_sv_GW and Ni_sv_GW at 900 eV": -3.177}}]}, "notes_on_the_results": {"doubts": ["The free Ni atom was run several times, for different pairs, and ended in determinants within 0.001 eV of each other, which differ in how its open shell is filled. Their highest filled levels run from -5.02 to -4.99 eV, so that level is unsure by 0.6%.", "At 1.3, 1.5, 1.6, 1.8 Å a coupled-cluster amplitude is over 0.25, so one determinant describes the pair poorly, and MP2 and CCSD(T) are less sure there.", "At 1.2, 1.3 Å MP2 is over 1.5 eV and over 10% from CCSD(T), so its second order isn't enough there."]}, "run_times": ["a free atom's levels in PySCF, in r²SCAN and then Hartree–Fock, to choose its frozen core, 2 runs (1 atoms): 7 to 14 s each on 16 vCPUs (AMD EPYC).", "all-electron runs of a free atom in PySCF: a search of its configurations in r²SCAN, and then LDA, PBE0, ωB97M-V, Hartree–Fock, MP2 and CCSD(T), 2 runs (1 atoms): 36 to 123 s each on 16 vCPUs (AMD EPYC).", "all-electron runs of the pair at each distance in PySCF: a search of its configurations in r²SCAN, and then LDA, PBE0, ωB97M-V, Hartree–Fock, MP2 and CCSD(T) (2 atoms): 5,541 s on 32 vCPUs (AMD EPYC).", "a search of the pair's configurations, in all-electron Hartree–Fock in PySCF (2 atoms): 1,946 s on 16 vCPUs (AMD EPYC).", "all-electron runs of a free atom in PySCF, from each high-spin filling of its s and d orbitals: r²SCAN, LDA, PBE0, ωB97M-V, Hartree–Fock, MP2 and CCSD(T), 2 runs (1 atoms): 90 to 142 s each on 16 vCPUs (AMD EPYC).", "all-electron r²SCAN single points without spin in PySCF, of the pair and its atoms (2 atoms): 203 s on 16 vCPUs (AMD EPYC)."]}